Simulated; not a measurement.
{"formula": "C8H15NO2", "space_group": "P-1", "property": "relaxed structure and formation energy", "method": {"name": "r²SCAN+rVV10", "program": "dft", "known_error": "On molecular and organic crystals with hydrogen in our tests, none with a Hubbard U, it put 14 formation energies 0.1 eV per atom below their measured enthalpies, and made volumes 5% too small, on average. Its competing phases and elements may have used any of our builds. Put on one zero, their energies agreed within 0.13 meV per atom in nine of ten, but about one magnetic run in fifty ended in another state."}, "notes": ["The hull is built from a list of measured and predicted phases of these elements, in the same method. Most of those were relaxed by a learned potential and then loosely by DFT, which in a few left the potential's cell as it was.", "The formation energy leaves out zero-point energy, which matters with so much hydrogen, and in our tests those of compounds rich in N–H bonds lay 0.06 to 0.19 eV per atom below their measured enthalpies.", "The cohesive energy is relative to free atoms, and not to free molecules.", "An organic compound can lie far above the hull and still keep, since its bonds change only over high barriers.", "The groups are judged by their atoms' distances, and leave out bonds to metals.", "A label such as C1 counts that element's sites, in the structure's order.", "The formation energy is relative to graphite, H₂ molecules, O₂ molecules and N₂ molecules.", "Our list of phases has no other structure of this formula, so none was compared.", "In a crystal of molecules, the gap in r²SCAN+rVV10 was typically 35 to 45% narrower than by G₀W₀ in our tests."], "structure": {"cell": {"a": 5.037, "b": 6.209, "c": 13.033, "alpha": 99.02, "beta": 97.12, "gamma": 107.38}, "sites": [["C", "2i", 0.0802, 0.2591, 0.4243], ["C", "2i", 0.1358, 0.7399, 0.8124], ["C", "2i", 0.1731, 0.3378, 0.2431], ["C", "2i", 0.1945, 0.1516, 0.8885], ["C", "2i", 0.2103, 0.4363, 0.3606], ["C", "2i", 0.2389, 0.8604, 0.6096], ["C", "2i", 0.3277, 0.0549, 0.7076], ["C", "2i", 0.3085, 0.9924, 0.817], ["H", "2i", 0.0069, 0.7519, 0.9604], ["H", "2i", 0.0824, 0.5114, 0.9108], ["H", "2i", 0.1258, 0.3445, 0.5076], ["H", "2i", 0.1168, 0.5753, 0.3697], ["H", "2i", 0.2004, 0.1676, 0.6965], ["H", "2i", 0.1848, 0.127, 0.4192], ["H", "2i", 0.242, 0.6304, 0.7723], ["H", "2i", 0.2547, 0.1927, 0.2307], ["H", "2i", 0.2968, 0.4708, 0.2058], ["H", "2i", 0.3188, 0.9374, 0.5448], ["H", "2i", 0.344, 0.7319, 0.6191], ["H", "2i", 0.3516, 0.7584, 0.9642], ["H", "2i", 0.4359, 0.5184, 0.3933], ["H", "2i", 0.5481, 0.1568, 0.711], ["H", "2i", 0.522, 0.016, 0.8575], ["O", "2i", 0.0136, 0.2305, 0.8482], ["O", "2i", 0.2853, 0.1893, 0.9872], ["N", "2i", 0.1462, 0.6909, 0.9212]], "relaxed_in": "r²SCAN+rVV10", "before_relaxation": {"source": "a measured one from the Crystallography Open Database", "space_group": "P-1", "cell": {"a": 5.134, "b": 6.317, "c": 13.443, "alpha": 99.4, "beta": 98.21, "gamma": 106.25}, "sites": [["C", "2i", 0.0902, 0.2576, 0.4178], ["C", "2i", 0.1338, 0.7488, 0.8146], ["C", "2i", 0.1693, 0.332, 0.2407], ["C", "2i", 0.1878, 0.1542, 0.8938], ["C", "2i", 0.2084, 0.4281, 0.3551], ["C", "2i", 0.2152, 0.8728, 0.6176], ["C", "2i", 0.2874, 0.0593, 0.7138], ["C", "2i", 0.292, 0.9978, 0.8198], ["H", "2i", 0.035, 0.754, 0.9516], ["H", "2i", 0.1059, 0.5517, 0.9152], ["H", "2i", 0.1204, 0.3368, 0.4887], ["H", "2i", 0.1224, 0.5467, 0.3636], ["H", "2i", 0.1566, 0.1433, 0.7057], ["H", "2i", 0.1935, 0.1503, 0.4166], ["H", "2i", 0.2283, 0.6573, 0.7767], ["H", "2i", 0.2435, 0.2063, 0.2317], ["H", "2i", 0.2738, 0.4468, 0.2092], ["H", "2i", 0.2804, 0.9393, 0.5621], ["H", "2i", 0.315, 0.7672, 0.6305], ["H", "2i", 0.3233, 0.7658, 0.9558], ["H", "2i", 0.405, 0.4967, 0.383], ["H", "2i", 0.4687, 0.1616, 0.715], ["H", "2i", 0.4861, 0.0214, 0.8498], ["O", "2i", 0.0107, 0.2372, 0.8583], ["O", "2i", 0.2838, 0.1849, 0.9883], ["N", "2i", 0.1513, 0.7002, 0.92]]}}, "values": {"formation_energy_eV_per_atom": -0.328, "energy_above_hull_meV_per_atom": 76, "cohesive_energy_eV_per_atom": 4.45, "band_gap_eV": 5.46, "gap_is_direct": false, "least_direct_gap_eV": 5.5, "density_g_per_cm3": 1.38, "volume_Å3_per_atom": 7.27, "magnetic_order": "none", "covalent_groups_of_non_metals_per_formula_unit": {"C8H15NO2": 1}, "dimensions_of_bonding": 0, "is_polar": false, "nearest_neighbours_Å": {"H–N": 1.04, "C–H": 1.09, "C–O": 1.26}, "neighbours": {"C1, C3, C5, C6 and C7": "2 H at 1.09 to 1.10 Å (105 to 107° apart) and 2 C at 1.52 to 1.54 Å (C–C–C 112 to 119°)", "C2": "1 H at 1.09 Å, 1 N at 1.49 Å and 2 C at 1.53 and 1.54 Å", "C4": "2 O at 1.26 and 1.27 Å (124° apart) and 1 C at 1.54 Å", "C8": "1 H at 1.09 Å and 3 C at 1.54 Å", "H1 and H12": "1 N at 1.04 Å, facing 1 O at 1.77 to 1.80 Å (N–H···O 164 to 169°)", "H2": "1 N at 1.05 Å, facing 1 O at 1.72 Å (N–H···O 158°)", "H3, H4, H5, H6, H7, H8, H9, H10, H11, H13, H14 and H15": "1 C at 1.09 to 1.10 Å", "O1 and O2": "1 C at 1.26 to 1.27 Å", "N": "3 H (2 at 1.04 and 1 at 1.05 Å) and 1 C at 1.49 Å"}, "lowest_mixture_of_other_formulas": [{"formula": "CH4", "space_group": "I-43m", "share_of_atoms": 0.385, "formation_energy_eV_per_atom": -0.258, "structure_is_from": "the Materials Project"}, {"formula": "NH3·H2O", "space_group": "Pbca", "share_of_atoms": 0.269, "formation_energy_eV_per_atom": -0.675}, {"formula": "C", "share_of_atoms": 0.231}, {"formula": "H2O", "space_group": "R-3", "share_of_atoms": 0.115, "formation_energy_eV_per_atom": -1.067, "structure_is_from": "the Materials Project"}], "energy_above_that_mixture_meV_per_atom": 76}, "measured": ["Measured at an unlisted temperature: a = 5.134 Å, b = 6.317 Å, c = 13.443 Å, α = 99.40°, β = 98.21° and γ = 106.25° (Crystal Growth & Design, 2005; COD 4505018). The relaxed volume is 6.6% smaller. In the measured cell, the relaxed fractional coordinates put every atom but H within 0.25 Å of its measured place, and every H within 0.43 Å. A measured place of H is often rough, above all where it was found with X-rays, which hardly see H and put it too near the atom that it is bonded to."], "notes_on_the_results": {"notes": ["DFT reaches this structure both by itself and after a learned potential has taken the relaxation's first steps. No distortion of lower symmetry was looked for, except any that an order of spins or orbitals brings, so the crystal may be unstable against one.", "Its volume ends 7% smaller than in the measured structure from which it began. The calculation leaves out thermal and zero-point expansion.", "The strongest bonds, judged by their lengths, form separate C₈H₁₅O₂N groups, and the shortest contact between those is H–O at 1.72 Å. Between atoms other than H it is O–N at 2.72 Å.", "No moments survive from a start with parallel spins.", "The band gap is indirect, from Γ to a point near k = (0.37, −0.15, 0.09). The least direct gap lies at a point near k = (0.27, −0.09, 0.13). Here k is in the reciprocal axes of the conventional cell."]}, "run_times": {"relaxation_and_ground_state": ["The learned potential PET-MAD, first guess at the structure, which DFT may not use (52 atoms): 31 s on 4 vCPUs (AMD EPYC).", "r²SCAN+rVV10 single point, 2 runs (52 atoms, 30 k-points, spin-polarised): 13 to 20 s each on 16 vCPUs (Intel Xeon).", "r²SCAN+rVV10 relaxation, 3 runs (52 atoms): from 15 s (18 k-points, 10 steps) to 23 s (30 k-points, 11 steps) on 16 vCPUs (Intel Xeon), summing to 58 s.", "r²SCAN+rVV10 single point with band energies, 3 runs (52 atoms, 30 k-points): from 8 s (bands at 15 k-points) to 17 s (bands at 52 k-points) on 16 vCPUs, summing to 36 s.", "Together these used 36 vCPU-minutes."]}}